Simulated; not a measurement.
{"material": "I4/m Hf₅Te₄(110) on Pm-3m Ti₃AlN(100)", "family": "joints between two conductors", "design": {"substrate": "Ti3AlN", "film": "Hf5Te4", "fit": 1}, "method": "One abrupt interface between two stoichiometric slabs in vacuum, at 0 K, with the film strained to the substrate. Indices are on the axes of each space group's standard setting. Each crystal was relaxed beforehand in r²SCAN+rVV10 in VASP. The learned potential PET-MAD ranked its faces and endings, and with D3 chose the arrangement, and but for magnetic metals and some other magnets set the film's thinning and inner displacements and each slab's far face, which DFT holds as they are. r²SCAN+rVV10 in our DFT code (PAW, 480 eV, dipole correction) relaxed up to 6 Å on each side of the interface, and the same atoms of each slab alone, for up to three pairs of endings. The values are those of the pair with the highest work of separation less the cost of its two cuts, which is the potential's less what the bare slabs gain in DFT.", "check_against_measurements": {"summary": "The works were compared with published values for 30 pairs. The 6 pairs of solid elements, whose values rest on estimated surface energies, were 0.27 J/m² off (root mean square), but the 24 of a metal on a carbide, nitride or boride, mostly measured as liquid drops and then raised by 28% (the median by which the solid metals' calculated surface energies exceed their liquids' measured surface tensions), were 1.3 J/m² too high on average, and their differences hardly beat predicting none (1.15 against 1.26 J/m²). The work functions of 41 faces, nearly all of elements, were 0.31 eV off, and 0.11 eV too low on average. Works between other compounds, and the distance, are unchecked. About a fifth of the library was added after this comparison: most of its magnets, ordered alloys and semimetals, every crystal of over 24 atoms, and those with Pr, Nd or a noble gas.", "properties": {"work of separation": {"bar": "missed, with an error in a change of 1.18 J/m², against a bar of 0.45 and 1.44 for predicting no change", "least_change_taken_as_resolved": "1.45 J/m²"}, "contact potential": {"bar": "missed, with an error in a change of 0.41 eV, against a bar of 0.30 and 0.82 for predicting no change", "least_change_taken_as_resolved": "0.45 eV"}}}, "warnings": ["Nothing tests how far the two crystals would react in time, or whether this interface could be grown. Other faces, endings or oxygen contents can give very different values."], "substrate": {"formula": "Ti3AlN", "space_group": "Pm-3m", "lattice_lengths_A": [4.11, 4.11, 4.11], "face": "(100)", "cells_in_the_ending": 1, "outer_planes_before_relaxing": "TiAl, Ti₂N at 2.1 Å", "on_the_relaxed_bare_face": "each element's outermost atom lies at a depth of 0.0 Å for Ti, 0.0 Å for Al and 2.0 Å for N", "bare_work_function_eV": 4.13}, "film": {"formula": "Hf5Te4", "space_group": "I4/m", "lattice_lengths_A": [10.664, 10.664, 3.773], "face": "(110)", "cells_in_the_ending": 1, "outer_planes_before_relaxing": "HfTe, Te at 0.8 Å, Hf at 2.1 Å, Hf at 2.5 Å", "on_the_relaxed_bare_face": "each element's outermost atom lies at a depth of 0.0 Å for Te and 0.4 Å for Hf", "note": "The lattice lengths are the unstrained crystal's, and the bare levels the strained film's.", "bare_work_function_eV": 3.47}, "fit": "5 cells of Hf₅Te₄(110) on 8 of Ti₃AlN(100), with [1-13] along [012], in 135.1 Å² and 210 atoms; the film is strained by −2.5% and −2.6% in the plane and +2.1% along its normal", "values": {"work_of_separation_J_per_m2": 1.7, "shortest_distance_across_A": 2.69, "contact_potential_eV": -0.65}, "standard_errors": {"work_of_separation_J_per_m2": 0.06, "contact_potential_eV": 0.17, "shortest_distance_across_A": 0.24}, "definitions": {"work_of_separation_J_per_m2": "The energy to part the interface into two relaxed slabs, with the film still strained.", "shortest_distance_across_A": "The shortest distance between an atom of the substrate and one of the film.", "contact_potential_eV": "The film's work function less the substrate's, on the bare faces that join.", "standard_errors": "Rough allowances for tied endings, a field in a slab, charge in r²SCAN's bands or a semimetal's gap on the k-mesh. They aren't statistical, and leave out the method's own error."}, "search": ["the learned potential PET-MAD, with D3's dispersion, relaxed 32 placings of 2 pairs of endings, and has a work of separation of 1.91 J/m² for this one", "Ti₃AlN ends, before relaxing and in one cell of its face, in TiAl, Ti₂N at 2.1 Å", "Hf₅Te₄ ends, before relaxing and in one cell of its face, in HfTe, Te at 0.8 Å, Hf at 2.1 Å, Hf at 2.5 Å"], "other_endings": ["in the same DFT with Ti₃AlN ending in Ti₂N, TiAl at 2.1 Å, which ranks 0.13 J/m² behind: contact potential −0.31 eV and work of separation 1.57 J/m², with a bare work function of 3.79 eV for Ti₃AlN and Hf–N nearest across (its joined cell's furthest atom, of Ti, moved 0.54 Å)", "another pair of endings ties with the first, in this ranking or in the potential's alone, so its values could have come first"], "bonding": "shortest distance across 2.69 Å (Te–Ti, the film's atom first); contacts within 1.17 times their covalent radii and 0.7 Å of both atoms' shortest: Te–Ti 7.4 per nm² at 2.69–3.39 Å, Te–Al 1.5 per nm² at 2.71–2.92 Å, Hf–Al 5.9 per nm² at 2.74–3.26 Å, Hf–Ti 4.4 per nm² at 2.88–3.56 Å", "structure": {"cell_A": [[4.11, 8.219, 0.0], [-12.329, 8.219, 0.0], [0.0, 0.0, 40.32]], "symbols": "Ti Ti N Ti Al Ti Ti N Ti Al Ti Ti N Ti Al Ti Ti N Ti Al Ti Ti N Ti Al Ti Ti N Ti Al Ti Ti N Ti Al Ti Ti N Ti Al Ti Ti N Ti Al Ti Ti N Ti Al Ti Ti N Ti Al Ti Ti N Ti Al Ti Ti N Ti Al Ti Ti N Ti Al Ti Ti N Ti Al Ti Ti N Ti Al Ti Ti N Ti Al Ti Ti N Ti Al Ti Ti N Ti Al Ti Ti N Ti Al Ti Ti N Ti Al Ti Ti N Ti Al Ti Ti N Ti Al Ti Ti N Ti Al Te Hf Te Hf Hf Hf Te Hf Te Te Hf Te Hf Hf Hf Te Hf Te Te Hf Te Hf Hf Hf Te Hf Te Te Hf Te Hf Hf Hf Te Hf Te Te Hf Te Hf Hf Hf Te Hf Te Te Hf Te Hf Hf Hf Te Hf Te Te Hf Te Hf Hf Hf Te Hf Te Te Hf Te Hf Hf Hf Te Hf Te Te Hf Te Hf Hf Hf Te Hf Te Te Hf Te Hf Hf Hf Te Hf Te", "substrate_atoms": 120, "positions_from_the_learned_potential_A": [[-8.22, 10.28, 7.72], [-6.17, 8.22, 7.72], [-6.17, 10.27, 7.38], [-6.17, 10.28, 9.58], [-8.22, 8.22, 9.57], [-8.22, 10.27, 11.63], [-6.17, 8.22, 11.63], [-6.17, 10.27, 11.63], [-6.22, 10.27, 13.66], [-8.24, 8.23, 13.67], [-8.22, 10.24, 15.82], [-6.19, 8.21, 15.69], [-6.18, 10.27, 15.69], [-5.91, 10.15, 17.73], [-8.06, 8.22, 17.84], [-8.22, 14.39, 7.72], [-6.17, 12.33, 7.72], [-6.17, 14.38, 7.38], [-6.17, 14.39, 9.58], [-8.22, 12.33, 9.57], [-8.22, 14.38, 11.63], [-6.17, 12.33, 11.63], [-6.17, 14.38, 11.63], [-6.18, 14.44, 13.68], [-8.23, 12.33, 13.68], [-8.23, 14.42, 15.8], [-6.16, 12.33, 15.68], [-6.18, 14.4, 15.7], [-6.08, 14.26, 17.73], [-8.2, 12.35, 17.72], [-4.11, 6.17, 7.72], [-2.06, 4.11, 7.72], [-2.06, 6.16, 7.38], [-2.06, 6.17, 9.58], [-4.11, 4.11, 9.57], [-4.11, 6.16, 11.63], [-2.06, 4.11, 11.63], [-2.06, 6.17, 11.63], [-2.01, 6.2, 13.65], [-4.11, 4.11, 13.63], [-4.12, 6.19, 15.57], [-2.02, 4.1, 15.58], [-2.04, 6.17, 15.69], [-2.14, 5.93, 17.72], [-4.15, 4.14, 17.39], [-4.11, 10.28, 7.72], [-2.06, 8.22, 7.72], [-2.06, 10.27, 7.38], [-2.06, 10.28, 9.58], [-4.11, 8.22, 9.57], [-4.11, 10.27, 11.63], [-2.06, 8.22, 11.63], [-2.06, 10.27, 11.63], [-2.07, 10.24, 13.66], [-4.11, 8.22, 13.63], [-4.12, 10.2, 15.65], [-2.02, 8.23, 15.76], [-2.07, 10.28, 15.73], [-1.99, 10.49, 17.79], [-4.07, 8.11, 17.57], [-8.22, 6.17, 7.72], [-2.06, 12.33, 7.72], [-6.17, 6.16, 7.38], [-6.17, 6.17, 9.58], [-4.11, 12.33, 9.57], [-8.22, 6.16, 11.63], [-6.17, 4.11, 11.63], [-6.17, 6.17, 11.63], [-6.22, 6.21, 13.66], [-4.13, 12.33, 13.65], [-8.23, 6.2, 15.75], [-2.11, 12.34, 15.6], [-6.17, 6.17, 15.73], [-6.12, 5.91, 17.82], [-4.1, 12.31, 17.52], [-0.0, 2.06, 7.72], [-10.28, 8.22, 7.72], [-10.27, 10.27, 7.38], [-10.28, 10.28, 9.58], [-0.0, 0.0, 9.57], [-0.0, 2.05, 11.63], [-10.28, 8.22, 11.63], [-10.28, 10.27, 11.63], [-10.26, 10.23, 13.71], [-8.21, 16.43, 13.68], [0.01, 1.97, 15.77], [-10.23, 8.23, 15.91], [-10.26, 10.27, 15.8], [-10.3, 10.34, 17.88], [3.91, 8.17, 17.71], [-0.0, 6.17, 7.72], [2.05, 4.11, 7.72], [2.05, 6.16, 7.38], [2.05, 6.17, 9.58], [-0.0, 4.11, 9.57], [-0.0, 6.16, 11.63], [2.05, 4.11, 11.63], [2.05, 6.17, 11.63], [2.08, 6.17, 13.69], [0.04, 4.1, 13.67], [0.02, 6.22, 15.74], [-10.26, 12.32, 15.76], [2.06, 6.15, 15.75], [1.79, 6.23, 17.84], [0.02, 4.11, 17.51], [-0.0, 10.28, 7.72], [2.05, 8.22, 7.72], [-2.06, 2.05, 7.38], [-2.06, 2.06, 9.58], [-0.0, 8.22, 9.57], [-0.0, 10.27, 11.63], [2.05, 8.22, 11.63], [-2.06, 2.06, 11.63], [-2.01, 2.01, 13.65], [0.01, 8.21, 13.65], [-0.01, 10.27, 15.61], [2.0, 8.22, 15.72], [-2.05, 2.04, 15.69], [-2.19, 2.4, 17.7], [-0.02, 8.34, 17.72], [-6.75, 7.01, 32.94], [-7.32, 12.89, 32.54], [-10.36, 7.26, 32.22], [-8.17, 8.36, 30.77], [-6.86, 11.07, 30.28], [-5.56, 13.78, 29.93], [-7.42, 6.67, 28.53], [-6.42, 9.24, 27.8], [-6.92, 15.15, 27.74], [-7.61, 8.65, 25.22], [-8.11, 14.56, 25.17], [-5.42, 13.83, 24.55], [-7.29, 6.72, 23.08], [-7.65, 12.74, 22.66], [-10.44, 7.25, 22.38], [-8.25, 8.37, 20.95], [-5.63, 7.84, 20.05], [-5.93, 13.56, 20.32], [-8.4, 10.3, 32.94], [3.36, 7.96, 32.54], [0.32, 2.33, 32.22], [-9.81, 11.64, 30.77], [-8.5, 14.36, 30.28], [-11.31, 8.84, 29.93], [-9.07, 9.96, 28.53], [-8.06, 12.53, 27.8], [-0.34, 2.0, 27.74], [-9.26, 11.93, 25.22], [-1.54, 1.4, 25.17], [-11.2, 8.93, 24.55], [-8.98, 10.07, 23.11], [3.03, 7.78, 22.63], [0.2, 2.32, 22.32], [-9.88, 11.63, 20.81], [-7.2, 10.93, 20.15], [-11.63, 8.67, 20.22], [2.29, 5.37, 32.94], [-2.39, 3.03, 32.54], [-1.32, 5.62, 32.22], [0.87, 6.71, 30.77], [2.18, 9.43, 30.28], [-0.62, 3.91, 29.93], [1.62, 5.03, 28.53], [2.62, 7.59, 27.8], [-1.99, 5.29, 27.74], [1.43, 7.0, 25.22], [-3.18, 4.69, 25.17], [-0.52, 3.98, 24.55], [1.71, 5.08, 23.06], [-2.74, 2.83, 22.65], [-1.4, 5.5, 22.25], [0.82, 6.52, 20.67], [-8.71, 14.2, 20.06], [-1.18, 3.54, 20.08], [0.64, 8.66, 32.94], [-4.03, 6.32, 32.54], [-2.97, 8.91, 32.22], [-0.77, 10.0, 30.77], [-3.57, 4.49, 30.28], [-2.27, 7.2, 29.93], [-0.03, 8.31, 28.53], [-3.13, 2.66, 27.8], [-3.63, 8.57, 27.74], [-0.21, 10.29, 25.22], [-4.82, 7.98, 25.17], [-2.15, 7.26, 24.45], [0.1, 8.33, 22.97], [-4.38, 6.18, 22.64], [-3.05, 8.93, 22.25], [-0.81, 9.96, 20.7], [1.92, 9.04, 20.07], [-2.82, 6.99, 20.19], [-5.11, 3.72, 32.94], [-5.68, 9.61, 32.54], [-4.61, 12.19, 32.22], [-6.52, 5.07, 30.77], [-5.22, 7.78, 30.28], [-3.91, 10.49, 29.93], [-1.67, 11.6, 28.53], [-4.77, 5.95, 27.8], [-5.28, 11.86, 27.74], [-5.97, 5.36, 25.22], [-6.47, 11.27, 25.17], [-3.77, 10.54, 24.55], [-1.55, 11.69, 23.0], [-5.99, 9.47, 22.66], [-4.61, 12.15, 22.33], [-6.57, 5.17, 20.69], [-3.92, 4.33, 20.12], [-4.32, 10.42, 20.04]], "relaxed_positions_A": [[-8.22, 10.28, 7.72], [-6.17, 8.22, 7.72], [-6.17, 10.27, 7.38], [-6.17, 10.28, 9.58], [-8.22, 8.22, 9.57], [-8.22, 10.27, 11.63], [-6.17, 8.22, 11.63], [-6.17, 10.27, 11.63], [-6.26, 10.26, 13.68], [-8.25, 8.23, 13.71], [-8.22, 10.25, 15.86], [-6.19, 8.22, 15.7], [-6.18, 10.3, 15.73], [-5.86, 10.18, 17.76], [-8.03, 8.23, 17.9], [-8.22, 14.39, 7.72], [-6.17, 12.33, 7.72], [-6.17, 14.38, 7.38], [-6.17, 14.39, 9.58], [-8.22, 12.33, 9.57], [-8.22, 14.38, 11.63], [-6.17, 12.33, 11.63], [-6.17, 14.38, 11.63], [-6.19, 14.46, 13.7], [-8.23, 12.34, 13.7], [-8.24, 14.43, 15.79], [-6.19, 12.35, 15.71], [-6.17, 14.41, 15.75], [-6.06, 14.26, 17.77], [-8.24, 12.39, 17.78], [-4.11, 6.17, 7.72], [-2.06, 4.11, 7.72], [-2.06, 6.16, 7.38], [-2.06, 6.17, 9.58], [-4.11, 4.11, 9.57], [-4.11, 6.16, 11.63], [-2.06, 4.11, 11.63], [-2.06, 6.17, 11.63], [-1.99, 6.21, 13.67], [-4.11, 4.11, 13.64], [-4.11, 6.18, 15.59], [-2.04, 4.1, 15.59], [-2.05, 6.16, 15.72], [-2.19, 5.99, 17.73], [-4.14, 4.12, 17.46], [-4.11, 10.28, 7.72], [-2.06, 8.22, 7.72], [-2.06, 10.27, 7.38], [-2.06, 10.28, 9.58], [-4.11, 8.22, 9.57], [-4.11, 10.27, 11.63], [-2.06, 8.22, 11.63], [-2.06, 10.27, 11.63], [-2.08, 10.23, 13.67], [-4.12, 8.22, 13.66], [-4.12, 10.21, 15.65], [-2.03, 8.23, 15.73], [-2.07, 10.28, 15.74], [-2.0, 10.45, 17.74], [-4.07, 8.12, 17.6], [-8.22, 6.17, 7.72], [-2.06, 12.33, 7.72], [-6.17, 6.16, 7.38], [-6.17, 6.17, 9.58], [-4.11, 12.33, 9.57], [-8.22, 6.16, 11.63], [-6.17, 4.11, 11.63], [-6.17, 6.17, 11.63], [-6.24, 6.23, 13.68], [-4.13, 12.34, 13.67], [-8.22, 6.2, 15.75], [-2.08, 12.34, 15.58], [-6.17, 6.18, 15.76], [-6.11, 5.92, 17.83], [-4.09, 12.31, 17.56], [-0.0, 2.06, 7.72], [-10.28, 8.22, 7.72], [-10.27, 10.27, 7.38], [-10.28, 10.28, 9.58], [-0.0, 0.0, 9.57], [-0.0, 2.05, 11.63], [-10.28, 8.22, 11.63], [-10.28, 10.27, 11.63], [-10.26, 10.22, 13.73], [-8.2, 16.43, 13.71], [0.02, 2.0, 15.8], [-10.23, 8.22, 15.95], [-10.26, 10.28, 15.82], [-10.3, 10.35, 17.88], [3.92, 8.18, 17.78], [-0.0, 6.17, 7.72], [2.05, 4.11, 7.72], [2.05, 6.16, 7.38], [2.05, 6.17, 9.58], [-0.0, 4.11, 9.57], [-0.0, 6.16, 11.63], [2.05, 4.11, 11.63], [2.05, 6.17, 11.63], [2.09, 6.18, 13.7], [0.03, 4.1, 13.69], [0.01, 6.23, 15.75], [-10.27, 12.33, 15.77], [2.05, 6.15, 15.78], [1.79, 6.24, 17.86], [-0.01, 4.12, 17.57], [-0.0, 10.28, 7.72], [2.05, 8.22, 7.72], [-2.06, 2.05, 7.38], [-2.06, 2.06, 9.58], [-0.0, 8.22, 9.57], [-0.0, 10.27, 11.63], [2.05, 8.22, 11.63], [-2.06, 2.06, 11.63], [-1.98, 1.99, 13.67], [0.01, 8.22, 13.66], [-0.0, 10.27, 15.59], [2.03, 8.22, 15.73], [-2.04, 2.04, 15.71], [-2.18, 2.35, 17.72], [-0.02, 8.35, 17.74], [-6.73, 7.0, 33.03], [-7.3, 12.88, 32.63], [-10.34, 7.25, 32.31], [-8.15, 8.34, 30.86], [-6.84, 11.06, 30.37], [-5.54, 13.76, 30.02], [-7.4, 6.66, 28.62], [-6.4, 9.22, 27.89], [-6.9, 15.14, 27.83], [-7.59, 8.63, 25.32], [-8.09, 14.54, 25.26], [-5.4, 13.82, 24.62], [-7.28, 6.72, 23.16], [-7.63, 12.71, 22.74], [-10.42, 7.21, 22.44], [-8.25, 8.36, 21.03], [-5.67, 7.83, 20.08], [-5.95, 13.51, 20.35], [-8.38, 10.29, 33.03], [3.38, 7.95, 32.63], [0.34, 2.32, 32.31], [-9.79, 11.63, 30.86], [-8.48, 14.34, 30.37], [-11.29, 8.83, 30.02], [-9.05, 9.94, 28.62], [-8.04, 12.51, 27.89], [-0.32, 1.99, 27.83], [-9.24, 11.92, 25.32], [-1.52, 1.39, 25.26], [-11.19, 8.91, 24.61], [-8.97, 10.06, 23.2], [3.04, 7.74, 22.71], [0.2, 2.31, 22.39], [-9.89, 11.6, 20.91], [-7.25, 10.9, 20.18], [-11.67, 8.63, 20.31], [2.31, 5.35, 33.03], [-2.37, 3.02, 32.63], [-1.3, 5.6, 32.31], [0.89, 6.7, 30.86], [2.2, 9.41, 30.37], [-0.6, 3.9, 30.02], [1.64, 5.01, 28.62], [2.64, 7.58, 27.89], [-1.97, 5.27, 27.83], [1.45, 6.99, 25.32], [-3.16, 4.68, 25.26], [-0.5, 3.97, 24.62], [1.72, 5.05, 23.16], [-2.74, 2.8, 22.73], [-1.39, 5.46, 22.32], [0.83, 6.49, 20.79], [-8.72, 14.16, 20.13], [-1.22, 3.49, 20.15], [0.66, 8.64, 33.03], [-4.01, 6.3, 32.63], [-2.95, 8.89, 32.31], [-0.75, 9.99, 30.86], [-3.55, 4.48, 30.37], [-2.25, 7.19, 30.02], [-0.01, 8.3, 28.62], [-3.11, 2.65, 27.89], [-3.61, 8.56, 27.83], [-0.2, 10.28, 25.32], [-4.8, 7.97, 25.26], [-2.14, 7.24, 24.5], [0.11, 8.3, 23.06], [-4.38, 6.16, 22.71], [-3.04, 8.9, 22.32], [-0.8, 9.93, 20.79], [1.9, 8.97, 20.13], [-2.86, 6.95, 20.25], [-5.09, 3.71, 33.03], [-5.66, 9.59, 32.63], [-4.59, 12.18, 32.31], [-6.5, 5.06, 30.86], [-5.2, 7.77, 30.37], [-3.89, 10.47, 30.02], [-1.65, 11.59, 28.62], [-4.75, 5.94, 27.89], [-5.26, 11.85, 27.83], [-5.95, 5.34, 25.32], [-6.45, 11.25, 25.26], [-3.76, 10.53, 24.59], [-1.54, 11.69, 23.08], [-5.99, 9.48, 22.73], [-4.6, 12.16, 22.4], [-6.55, 5.16, 20.78], [-3.94, 4.3, 20.19], [-4.37, 10.38, 20.16]], "largest_force_eV_per_A": 0.032}, "run_times": ["structure search with the learned potential PET-MAD and D3 (210 atoms): 348 s on 16 vCPUs (AMD EPYC).", "r²SCAN+rVV10 relaxation of a slab in our DFT code, 5 runs (90 to 210 atoms): 71 to 2,358 s each on 16 vCPUs (Intel Xeon).", "r²SCAN+rVV10 single point of a slab in our DFT code, 5 runs (90 to 210 atoms): 51 to 1,450 s each on 16 vCPUs (Intel Xeon)."]}